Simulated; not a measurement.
{"formula": "K3IrO5", "space_group": "P3_121", "property": "band gap", "method": {"name": "HSE06, without phonons or spin–orbit coupling", "program": "The DFT code (and the DFT code for the ground state's spin–orbit coupling)", "known_error": "In our one test on a magnet of a 4d or 5d metal HSE06's gap was about 2 eV wider than the measured one, and in 44 magnetic insulators of 3d metals it missed by 0.7 eV on average."}, "notes": ["Whether the gap is direct is judged in the zone of the magnetic cell, which is twice as large as the crystal's primitive cell and folds its bands.", "Spin–orbit coupling, which is left out, may change this gap.", "An atomic sphere holds only a third to three quarters of a 4d or 5d ion's spin.", "The remaining notes are on the crystal's structure and ground state.", "The magnetic orders were compared without spin–orbit coupling, which is strong on Ir, and can change which is lowest.", "r²SCAN can choose the wrong magnetic order, or give one to a crystal that really has none."], "values": {"band_gap_eV": 2.2, "gap_type": "indirect", "least_direct_gap_eV": 2.24, "band_gap_with_spin_orbit_eV": null, "sizes_of_the_largest_moments_within_atomic_spheres_μB": {"Ir": 0.65, "O": 0.37}}, "structure": {"cell": {"a": 6.1, "c": 14.479}, "sites": [["K", "3a", 0.2815, 0, "1/3"], ["K", "6c", 0.0883, 0.3739, 0.9162], ["Ir", "3b", 0.3807, 0, "5/6"], ["O", "3b", 0.6767, 0, "5/6"], ["O", "6c", 0.1538, 0.8473, 0.9245], ["O", "6c", 0.2249, 0.6946, 0.7646]], "relaxed_in": "r²SCAN", "starting_structure": "a guess, made by putting other elements into another crystal's structure, and relaxing or resizing it with learned potentials"}, "ground_state": {"method": "r²SCAN", "program": "The DFT code, and the DFT code for spin–orbit coupling, in r²SCAN's locally collinear form", "energy_above_hull_meV_per_atom": 0, "band_gap_eV": 0.97, "band_gap_with_spin_orbit_eV": 0.9, "magnetic_order": "antiferromagnetic"}, "notes_on_the_results": {"notes": ["HSE06 with spin–orbit coupling isn't set up here for magnets. The change that the coupling makes in r²SCAN would leave a gap of 2.13 eV, but what it does to this partly filled shell there needn't hold in HSE06.", "The remaining notes are on the crystal's structure and ground state.", "The two runs' gaps are 0.91 eV with the coupling and 0.98 eV without it, and the gap that is given adds that change to the ground state's own. With the coupling, single spins ended up to 48° from their starting order and axis, so its changes include that.", "With spin–orbit coupling, Ir's spin density can point many ways within each atom, and r²SCAN has no unique form for that. The run with it takes the locally collinear form, which follows the spin's direction at each point. The gap and Ir's spin can depend strongly on that choice, and on the code. The projected form, which is the DFT code's default and takes only the spin along one axis, tends to give narrower gaps, and the multicollinear form wider ones. None is known to be the most accurate."]}, "run_times": {"this_property": ["HSE06 single point with band energies (54 atoms, 8 k-points, bands at 4 k-points, spin-polarised): 2.8 min on 32 vCPUs (Intel Xeon)."]}}